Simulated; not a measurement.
{"formula": "CdIn4As4S", "space_group": "R3m", "property": "point defect", "of": {"defect": "Li on Cd's site"}, "method": {"name": "DD-RSH-CAM supercell at one k-point, with the atoms held where r²SCAN+rVV10 left them after a search in PBEsol, and corrected for its size", "program": "VASP 6.6.1, with our DFT code for the band gap and the permittivities, our DFT code for the step to the valence-band top, and pydefect 0.10.1 for the correction", "known_error": "Four deep acceptors' levels were 0.4 to 1.2 eV deeper than measured. Any check of this hybrid's levels against measurement, here or in the notes, used r²SCAN's step from the supercell's highest filled level to the valence-band top. None was repeated with the hybrid's own step, which is used here. That step is calculated in our DFT code, and is taken to be the same in VASP."}, "notes": ["Those differ slightly, which adds to the error of any difference between the runs, and can by itself fail a check.", "Charges from +1 to −1 were calculated, in a supercell of 70 atoms whose images lie 11.3 Å apart. There, at one mean-value k-point, away from Γ, VASP relaxed eight defect structures with PBEsol, and then, with r²SCAN+rVV10, the best at each charge that the defect held. A relaxation stops, often at its first step in the second functional, once it is predicted to gain under 4 meV more in the first or 8 meV in the second, and that gain is counted. One that runs out of steps may have up to 50 meV left. The size correction (after Kumagai and Oba) uses a static permittivity of 12.6 to 12.9 by axis, from our DFT code's perturbation theory with r²SCAN. That functional gives this crystal a direct gap of only 0.19 eV, so the permittivity is a rough one, from a coarse k-mesh that avoids the points of high symmetry.", "Only the nearest neighbours are listed, so longer bonds may be left out."], "caution": "Some of these results are doubtful; see the notes after them.", "values": {"host_band_gap_eV": 0.56, "stable_charges": [0, -1], "transition_levels": [{"charges": "0/-1", "above_valence_band_eV": null, "below_conduction_band_eV": null}]}, "structure": {"cell": {"a": 4.275, "c": 52.262}, "sites": [["Cd", "3a", 0, 0, 0], ["In", "3a", 0, 0, 0.1996], ["In", "3a", 0, 0, 0.3983], ["In", "3a", 0, 0, 0.6003], ["In", "3a", 0, 0, 0.7988], ["As", "3a", 0, 0, 0.1489], ["As", "3a", 0, 0, 0.5496], ["As", "3a", 0, 0, 0.7481], ["As", "3a", 0, 0, 0.9504], ["S", "3a", 0, 0, 0.3504]], "relaxed_in": "r²SCAN+rVV10", "starting_structure": "a calculated one from the Materials Project"}, "ground_state": {"method": "r²SCAN+rVV10", "program": "our DFT code", "energy_above_hull_meV_per_atom": 13, "magnetic_order": "none"}, "notes_on_the_results": {"notes": ["VASP then ran DD-RSH-CAM on three of the defect's structures and on the perfect cell, with the atoms held. Those are the states that were stable in r²SCAN or might become so, and the hybrid hasn't tested any other charge. The valence-band top is the perfect cell's highest level, moved by DD-RSH-CAM's own step from its k-point to the true top, and the gap of 0.6 eV is DD-RSH-CAM's by our DFT code. The step from the perfect cell's highest filled level to the valence-band top is 0.24 eV, by two DD-RSH-CAM runs in our DFT code on r²SCAN+rVV10's structures: the perfect supercell at its one k-point, and the crystal's own cell on a k-mesh. Having only one k-point shifts that level, usually downwards through the exact exchange, and counting the step from it cancels that error. DD-RSH-CAM's share of exact exchange falls from 100% at short range to 8% at long range, which is the inverse of the crystal's electronic permittivity, and is half way between at 0.4 Å.", "A carrier is widely spread in the hybrid. In so small a cell its exchange with itself and the size correction then make its level too deep, so that isn't settled. In our tests such acceptors came out 0.15 to 0.35 eV deeper than measured.", "As the Fermi level rises through the gap, the defect's charge goes from 0 to −1. (0/−1) isn't settled, and came out 0.11 eV above the valence-band top and 0.44 eV below the conduction-band bottom. No positive state was found to be stable in the gap (though the crossing (+1/0) lies only 0.20 eV inside the valence band).", "Counting from the valence-band top, the study from r²SCAN+rVV10's energies, in HSE06's gap of 0.5 eV, has (0/−1) shallow, about 0.036 eV from the valence-band top by a hydrogen-like model.", "At a charge of −1, it has 3 S at 2.53 Å and 1 As at 2.57 Å, where Cd had 1 As at 2.59 Å and 3 S at 2.62 Å. At a charge of 0, with one unpaired electron and 70% of the atoms' spin on seven As, it has 3 S at 2.50 to 2.54 Å and 1 As at 2.60 Å, where Cd had 1 As at 2.59 Å and 3 S at 2.62 Å, and lies 0.3 Å off the site.", "At a charge of 0 a carrier has a wide orbital, which in so small a cell gains up to 0.13 eV too much by exchange with itself, so it may be bound that much less.", "The remaining notes are on the crystal's structure and ground state.", "In r²SCAN+rVV10, a gap as narrow as this crystal's is often half the real one, or less."]}, "run_times": {"this_property": ["Our DFT code, r²SCAN DFPT permittivity and Born charges with their ground state (10 atoms, 169 k-points, 1,352-point k-mesh for the density and further k-points of its own for the field's response): 3.3 min on 16 vCPUs (AMD EPYC).", "Our DFT code, RPA@r²SCAN dielectric matrix at one q-point with its ground state (10 atoms, 4 k-points, 1,150 empty bands, 150 eV screening cutoff): 37 s on 16 vCPUs (AMD EPYC).", "Our DFT code, DD-RSH-CAM single point (10 atoms, 64 k-points): 84 s on 16 vCPUs (Intel Xeon 6975P-C).", "Our DFT code, DD-RSH-CAM's screened stand-in single point with band energies (10 atoms, 64 k-points, bands at 3 k-points): 1.9 min on 16 vCPUs (AMD EPYC).", "Our DFT code, r²SCAN single point, 2 runs (10 atoms): 8 s (49 k-points) and 16 s (169 k-points) on 4 vCPUs (AMD EPYC).", "Our DFT code, r²SCAN single point with band energies, 4 runs (10 atoms, 100 k-points): from 12 s (bands at 8 k-points) to 32 s (bands at 55 k-points) on 4 vCPUs, summing to 70 s.", "Our DFT code, HSE06 single point (10 atoms, 64 k-points): 59 s on 16 vCPUs (AMD EPYC).", "Our DFT code, HSE06 single point with band energies (10 atoms, 64 k-points, bands at 3 k-points): 1.8 min on 16 vCPUs (AMD EPYC).", "Our DFT code, r²SCAN DFPT permittivity and Born charges with their ground state (10 atoms, 25 k-points): 3.0 min on 4 vCPUs (AMD EPYC 9R45).", "Our DFT code, r²SCAN DFPT Γ-point phonons with their ground state (10 atoms, 25 k-points): 42 min on 4 vCPUs (Intel Xeon 6975P-C).", "pydefect, finite-size charge corrections, 11 runs: 2 to 3 s each on 4 vCPUs (AMD EPYC), summing to 25 s.", "Our DFT code, DD-RSH-CAM single point of the perfect supercell for the step to the valence-band top (70 atoms, 1 k-point): 28 s on 16 vCPUs (Intel Xeon).", "Our DFT code, DD-RSH-CAM single point with band edges for the step to the valence-band top (10 atoms, 98 k-points): 22 s on 16 vCPUs (Intel Xeon).", "Its runs, timed or not, include those on the perfect crystal, and the semilocal search for the defect's structures."]}}